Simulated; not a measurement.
{"formula": "MgIn2F4", "space_group": "C2/c", "property": "electronic permittivity and Born charges", "method": {"name": "HSE06 perturbation theory, with the ions held, on the structure from r²SCAN", "program": "dft", "known_error": "In our tests of HSE06 on 19 crystals without moments, the electronic permittivity was typically 2% from the measured one, and at worst 35% too low."}, "notes": ["The indices and the reflectance, at normal incidence, hold well below the gap and above the vibrations, and the polarisability is by Clausius and Mossotti's relation. A single permittivity is a mean over directions, and the single index and the reflectance follow from the mean electronic permittivity. The principal indices are listed lowest first, and the birefringence is their spread.", "Tensors have x along a and y in the plane of a and b, and a Born tensor is that of the atom at its site's listed position, with a row for each direction of the field. An element's sites are numbered in the structure's order.", "The structure's stability wasn't tested in HSE06.", "The remaining notes are on the crystal's structure and ground state.", "The gap of a halide in r²SCAN is typically 25 to 35% too narrow, by our tests."], "caution": "Some of these results are doubtful; see the notes after them.", "structure": {"cell": {"a": 10.373, "b": 8.504, "c": 5.287, "beta": 93.5}, "sites": [["Mg", "4e", 0, 0.0866, 0.25], ["In", "8f", 0.1584, 0.3557, 0.7373], ["F", "8f", 0.0975, 0.0869, 0.5864], ["F", "8f", 0.1333, 0.2325, 0.1263]], "relaxed_in": "r²SCAN", "starting_structure": "a calculated one from the Alexandria database"}, "values": {"electronic_permittivity": 4.29, "refractive_index": 2.07, "principal_refractive_indices": [1.93, 2.018, 2.251], "birefringence": 0.321, "reflectance_below_the_gap": 0.122, "electronic_polarisability_Å3_per_formula_unit": 14.5, "electronic_permittivity_tensor": [[4.6, 0, -0.5], [0, 3.73, 0], [-0.5, 0, 4.54]], "born_charges_e": [{"site": "Mg", "mean": 2.4, "tensor": [[2.7, 0, 0], [0, 2.34, 0], [-0.12, 0, 2.14]]}, {"site": "In", "mean": 1.9, "tensor": [[1.79, -0.68, 0.37], [-0.31, 2.04, -0.1], [0.2, 0.13, 1.86]]}, {"site": "F1", "mean": -1.44, "tensor": [[-1.34, 0.02, 0.04], [-0.26, -1.89, -0.17], [0.04, -0.24, -1.08]]}, {"site": "F2", "mean": -1.66, "tensor": [[-1.8, 0.45, -0.41], [0.35, -1.32, 0.67], [-0.19, 0.65, -1.85]]}]}, "ground_state": {"method": "r²SCAN", "program": "dft", "energy_above_hull_meV_per_atom": 63, "magnetic_order": "none"}, "notes_on_the_results": {"notes": ["Those differ slightly, which adds to the error of any difference between the runs, and can by itself fail a check.", "The field's k-mesh was a little too coarse. So HSE06's response is corrected by two thirds of the change that r²SCAN shows from that mesh to a converged one, since HSE06's electronic permittivity changed by about that share in our tests. Uncorrected, the mean electronic permittivity is 4.22.", "The remaining notes are on the crystal's structure and ground state.", "The crystal's relaxation began in space group P-1 with 14 atoms in the primitive cell, and ended within 0.03 Å of the higher symmetry of space group C2/c."]}, "run_times": {"this_property": ["HSE06 single point (14 atoms, 24 k-points): 23 s on 16 vCPUs (Intel Xeon).", "HSE06 DFPT permittivity and Born charges with their ground state (14 atoms, 24 k-points): 12 min on 16 vCPUs (Intel Xeon).", "r²SCAN DFPT permittivity and Born charges with their ground state (14 atoms, 24 k-points): 85 s on 16 vCPUs (Intel Xeon).", "r²SCAN DFPT permittivity and Born charges with their ground state (14 atoms, 64 k-points, further k-points of its own for the field's response): 2.7 min on 16 vCPUs (Intel Xeon).", "Together these used 4.3 vCPU-hours."]}}